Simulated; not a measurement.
{"formula": "CrIr3", "space_group": "Pm-3m", "property": "surface energy and work function", "of": {"face": "(1 1 0)", "termination": "half a plane of CrIr, with 2 Ir at 1.35 Å beneath it as cut"}, "method": {"name": "r²SCAN on a slab", "program": "dft", "known_error": "In our r²SCAN tests on four faces of Fe and Ni, work functions were 0.25 to 1.0 eV too low, and Fe's mean surface energy matched measurement; other magnets' are untested."}, "notes": ["The slab was started in the crystal's magnetic order, and no other was tried at the face.", "The surface stress is rough: in our test on one face of a metal, it went from 0.8 to 1.9 N/m with the mesh and the thickness.", "The moments are sizes, for each element's outermost atoms, however deep those lie. Each is within a sphere whose radius is about 0.4 of its atom's shortest bond, so a change in that bond at the face changes the value by that alone.", "The cut leaves half of one plane on each side, and a face that ends in a whole plane can have very different values.", "The cut breaks 29.3 Cr–Ir (2.69 Å) and 29.3 Ir–Ir (2.69 Å) bonds per nm², for the two new faces together.", "The slab is bare and stoichiometric. A learned potential (PET-OMat) chose its cut and starting positions, from which r²SCAN relaxed it. A reconstruction may have been missed, and no other thickness was tried.", "The values leave out spin–orbit coupling.", "The remaining notes are on the crystal's structure and ground state.", "r²SCAN can give a metal moments that are too large, or that the real one lacks, and can choose the wrong order."], "structure": {"cell": {"a": 3.806}, "sites": [["Cr", "1a", 0, 0, 0], ["Ir", "3c", 0, 0.5, 0.5]], "relaxed_in": "r²SCAN", "starting_structure": "a calculated one from the Materials Project", "slab": {"atoms": 32, "thickness_A": 10.8, "surface_cell": {"a": 5.38, "b": 7.61, "gamma": 90.0}}}, "values": {"surface_energy_J_per_m2": 3.19, "work_function_eV": 4.62, "tensile_surface_stress_averaged_over_directions_N_per_m": 2.1, "outer_atoms_move_out_from_slab_middle_A": {"Ir": -0.16, "Cr": -0.12}, "moment_within_spheres_of_topmost_atoms_μB": {"Ir": 0.35, "Cr": 3.24}, "their_moment_within_spheres_in_the_crystal_μB": {"Ir": 0.34, "Cr": 2.33}}, "ground_state": {"method": "r²SCAN", "program": "dft", "energy_above_hull_meV_per_atom": 0, "magnetic_order": "ferromagnetic"}, "notes_on_the_results": {"notes": ["Another cut of this face gives 3.06 J/m², as the mean of its two sides.", "Another cut of this face gives 3.04 J/m²."]}, "run_times": {"this_property": ["The learned potential PET-OMat, first guess at the structure, which DFT may not use (4 atoms): 10 s on 4 vCPUs (Intel Xeon).", "The learned potential PET-OMat, screening and relaxations of candidate slabs, 3 runs (at most 96 atoms): from 17 s (1 face) to 66 s (8 faces) on 16 vCPUs (AMD EPYC), summing to 1.8 min.", "r²SCAN relaxation in a fixed cell, 5 runs (spin-polarised, cell with vacuum): from 55 s (12 atoms, 100 k-points, 5 steps) to 12 min (32 atoms, 35 k-points, 6 steps) on 16 vCPUs (AMD EPYC), summing to 20 min.", "r²SCAN single point, 6 runs (spin-polarised): from 65 s (20 atoms, 121 k-points, cell with vacuum) to 6.0 min (32 atoms, 88 k-points, cell with vacuum) on 16 vCPUs, summing to 20 min.", "r²SCAN single point, 3 runs (4 atoms, spin-polarised): from 51 s (4,050 k-points) to 3.3 min (4,125 k-points) on 4 vCPUs, summing to 7.1 min.", "Together these used 12 vCPU-hours.", "These runs were for 5 cuts of its faces together."]}}